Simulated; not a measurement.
{"formula": "Zr6Os7Ga16", "space_group": "Fm-3m", "property": "Mössbauer parameters", "of": {"nucleus": "189Os"}, "method": {"name": "r²SCAN", "program": "dft", "known_error": "These runs use's own PAW data, which differ from the ground state's."}, "notes": ["The parameters are for atoms at rest. Velocities are for the γ ray of 36.2 keV. The coupling is eQVzz, for the ground level's tabulated quadrupole moment Q of +860 mb (Stone, IAEA, INDC(NDS)-0833, 2021). A site's number counts its element's sites in the structure's order.", "The isomer shift is against a source of ¹⁸⁹Ir, from the density at the nucleus by a straight line that is fitted to the measured shifts of 5 sites. So few sites, none of them in an alloy, make the known error itself unsure, and three of them are complex ions, which we calculated in salts of our own choice. We haven't compared this nucleus's calculated couplings with measured ones.", "Spin–orbit coupling is left out, which can move the gradients at and beside Os. In our tests it moved some heavy elements' by next to nothing, and Bi's in Bi₂Se₃ by over half.", "Where the asymmetry is near 1, the signs and Vzz's axis say little."], "structure": {"cell": {"a": 12.357}, "sites": [["Zr", "24e", 0.2823, 0, 0], ["Os", "4a", 0, 0, 0], ["Os", "24d", 0, 0.25, 0.25], ["Ga", "32f", 0.1238, 0.1238, 0.1238], ["Ga", "32f", 0.3448, 0.3448, 0.3448]], "relaxed_in": "r²SCAN", "starting_structure": "a calculated one from the Materials Project"}, "values": {"sites": {"Os1": {"isomer_shift_mm_per_s": 0.43, "quadrupole_coupling_mm_per_s": 0}, "Os2": {"isomer_shift_mm_per_s": 0.14, "quadrupole_coupling_mm_per_s": 4.58, "Vzz_1e21_V_per_m2": 6.43, "asymmetry": 0.87, "Vzz_axis": "along ⟨110⟩"}}, "mean_isomer_shift_mm_per_s": 0.18}, "ground_state": {"method": "r²SCAN", "program": "dft", "energy_above_hull_meV_per_atom": 103, "magnetic_order": "none"}, "notes_on_the_results": {"notes": ["By Löwdin's projections in the DFT code, Os1's d orbitals hold 7.34 electrons; Os2's d orbitals hold 7.21 electrons, and dxy + dx²−y² − (dxz + dyz)/2 − dz² is +0.03, with z along the axis of Vzz. These counts move charge from anions to cations, so they compare only between sites with like neighbours, and to about 0.03 electron. A positive imbalance makes Vzz more positive, but uneven p orbitals, which aren't counted, often outweigh it.", "The remaining notes are on the crystal's structure and ground state.", "Spin–orbit coupling takes the ground state's density of states at the Fermi level from 0.41 to 0.54 per eV per atom."]}, "run_times": {"this_property": ["r²SCAN single point with electric field gradients (29 atoms, 6×6×6 k-mesh): 42 s on 4 vCPUs (Intel Xeon).", "r²SCAN single point with electric field gradients on a coarser k-mesh as a check (29 atoms, 5×5×5 k-mesh): 30 s on 4 vCPUs (Intel Xeon).", "r²SCAN single point (29 atoms, 6×6×6 k-mesh): 18 s on 16 vCPUs (AMD EPYC).", "Together these used 9.6 vCPU-minutes."]}}